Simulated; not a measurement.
{"formula": "MoP4O12", "space_group": "P-1", "property": "band gap", "method": {"name": "HSE06, without phonons or spin–orbit coupling", "program": "dft", "known_error": "In our one test on a magnet of a 4d or 5d metal HSE06's gap was about 2 eV wider than the measured one, and in 44 magnetic insulators of 3d metals it missed by 0.7 eV on average."}, "notes": ["Those differ slightly, which adds to the error of any difference between the runs, and can by itself fail a check.", "An atomic sphere holds only a third to three quarters of a 4d or 5d ion's spin.", "Coordinates of k are in the reciprocal axes of the conventional cell.", "The remaining notes are on the crystal's structure and ground state.", "The gap in r²SCAN+U may be too narrow, but a U on Mo or W can also open a gap in a crystal that is really a metal.", "r²SCAN+U can choose the wrong magnetic order, or give one to a crystal that really has none.", "With a U, an order of the d orbitals can distort a crystal far more than it really does."], "caution": "Some of these results are doubtful; see the notes after them.", "values": {"band_gap_eV": 2.16, "gap_type": "indirect, but nearly direct", "valence_top_at": "zone-boundary point k = (0, 0, 0.5)", "conduction_bottom_at": "zone-boundary point k = (0.5, 0, 0)", "least_direct_gap_eV": 2.18, "least_direct_gap_at": "zone-boundary point k = (0.5, 0, 0)", "sizes_of_the_largest_moments_within_atomic_spheres_μB": {"Mo": 1.1}}, "structure": {"cell": {"a": 7.295, "b": 7.393, "c": 9.691, "alpha": 107.51, "beta": 99.79, "gamma": 111.21}, "sites": [["Mo", "2i", 0.0571, 0.3028, 0.2497], ["P", "2i", 0.2615, 0.7868, 0.5242], ["P", "2i", 0.2639, 0.2342, 0.9707], ["P", "2i", 0.2799, 0.0045, 0.3145], ["P", "2i", 0.3105, 0.534, 0.8154], ["O", "2i", 0.0956, 0.7378, 0.598], ["O", "2i", 0.1362, 0.5955, 0.8315], ["O", "2i", 0.1517, 0.0007, 0.9033], ["O", "2i", 0.1704, 0.8227, 0.1702], ["O", "2i", 0.2092, 0.3521, 0.1014], ["O", "2i", 0.242, 0.1999, 0.3397], ["O", "2i", 0.2451, 0.9586, 0.4626], ["O", "2i", 0.2487, 0.3169, 0.8401], ["O", "2i", 0.2603, 0.6089, 0.3998], ["O", "2i", 0.3676, 0.5133, 0.6769], ["O", "2i", 0.4753, 0.9169, 0.6546], ["O", "2i", 0.4961, 0.702, 0.9707]], "relaxed_in": "r²SCAN+U (U = 2.7 eV on Mo)", "starting_structure": "a calculated one from the Alexandria database"}, "ground_state": {"method": "r²SCAN+U", "program": "dft", "energy_above_hull_meV_per_atom": 17, "band_gap_eV": 1.8, "magnetic_order": "antiferromagnetic"}, "notes_on_the_results": {"notes": ["HSE06 can hold up moments and open a false gap in a compound of a 4d or 5d metal that is really a metal, as many ruthenates and molybdates are.", "The remaining notes are on the crystal's structure and ground state.", "The crystal's relaxation began in space group C2/c with 34 atoms in the primitive cell, and didn't keep that symmetry.", "Another structure of this formula, one from the Materials Project in space group C2/c, lies 6 meV per atom below the crystal."]}, "run_times": {"this_property": ["HSE06 single point with band energies (34 atoms, 18 k-points, bands at 6 k-points, spin-polarised): 2.4 min on 16 vCPUs (AMD EPYC).", "PBEsol+U single point, 2 runs (34 atoms, 8 k-points, spin-polarised): 27 to 29 s each on 4 vCPUs (AMD EPYC).", "PBEsol+U search for the lowest filling of the orbitals (34 atoms, 8 k-points, spin-polarised, light settings): 3.8 min on 4 vCPUs (AMD EPYC).", "HSE06 single point with band energies (34 atoms, 18 k-points, bands at 6 k-points, spin-polarised): 15 min on 16 vCPUs (AMD EPYC).", "Together these used 4.9 vCPU-hours."]}}